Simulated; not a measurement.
{"formula": "YCuAsO", "space_group": "P4/nmm", "property": "optical response and colour of a metal", "method": {"name": "r²SCAN", "program": "dft", "known_error": "In our tests on 21 metals, its reflectance near 633 nm missed the measured one by 4 percentage points in the median, but by 19 to 28 in copper, TiN and AuAl₂, and in an earlier test by 38 in VN."}, "notes": ["The spectrum is that of independent particles, without local fields or spin–orbit coupling. The free electrons' damping isn't calculated, but taken as 0.1 eV. The transitions between bands are smeared by 0.1 eV, and their lifetimes, which would smooth peaks and dips, are left out.", "A reflectance is a flat surface's at normal incidence, and the colour is that of its mirror reflection in daylight. They and ε are means over polarisations. The film is free-standing and has that mean ε, and the sunlight is AM1.5G. The sphere is far smaller than the wavelength, and a value for a range is a mean over photon energy. The dip is the lowest clear local minimum from 390 to 750 nm, and its place is only rough.", "r²SCAN puts the filled d bands of Cu too high, so any transitions from them begin too low, in a true metal by some tenths of an eV.", "The lowest plasmon is taken as the first energy at which ε₁ rises through zero with an ε₂ under 2, or under 5 if that zero is sharp. The strongest peak of energy loss can lie far higher.", "The remaining notes are on the crystal's structure and ground state.", "r²SCAN binds monovalent Cu in oxides too weakly against divalent Cu and the metal, by about 0.1 eV for each Cu atom in our test against measurement. So it makes Cu₂O unstable against CuO and Cu, though the real one is stable."], "structure": {"origin_choice": 2, "cell": {"a": 3.885, "c": 8.622}, "sites": [["Y", "2c", 0.25, 0.25, 0.3719], ["Cu", "2a", 0.75, 0.25, 0], ["As", "2c", 0.25, 0.25, 0.8316], ["O", "2b", 0.75, 0.25, 0.5]], "relaxed_in": "r²SCAN", "starting_structure": "a calculated one from the Open Quantum Materials Database"}, "values": {"unscreened_plasma_energy_of_free_electrons_eV": 3.59, "least_unscreened_plasma_energy_over_polarisations_eV": 1.48, "polarisation_of_plasmon_and_onset": "across c", "lowest_plasmon_eV": 1.78, "interband_onset_eV": null, "width_of_clear_window_above_plasmon_eV": 0.42, "reflectance_percent": {"450 nm": 22, "550 nm": 22, "633 nm": 12, "650 nm": 10}, "permittivity_at_633_nm": {"ε1": 4.8, "ε2": 1.3}, "dip_in_reflectance": {"wavelength_nm": 670, "reflectance_percent": 9}, "interband_ε2": {"0.5 eV": 17, "0.75 eV": 12, "1 eV": 11, "1.25 eV": 2.4, "1.5 eV": 1.0, "2 eV": 1.3, "3 eV": 3.1, "5 eV": 8.1}, "colour_CIELAB": {"L*": 52, "a*": -10, "b*": -5, "C*": 11}, "sunlight_absorbed_by_an_opaque_piece_percent": 57, "daylight_through_a_10_nm_film_percent": 71, "width_of_hyperbolic_range_eV": 0.66, "absorption_of_a_small_sphere_in_water_um2_per_um3": {"400 to 700 nm": 5.9, "700 to 1350 nm": 22}, "mean_interband_ε2_from_800_to_2500_nm": 7.6}, "ground_state": {"method": "r²SCAN", "program": "dft", "energy_above_hull_meV_per_atom": 23, "magnetic_order": "none"}, "notes_on_the_results": {"notes": ["The free electrons' plasma energy is 3.59 eV (4.3 across c and 1.5 along c). The plasmon is given for light polarised across c, where the crystal conducts best. With the transitions between bands, the lowest plasmon lies at 1.78 eV, where that polarisation's ε₁ rises through zero and ε₂, with the free electrons' part, is 0.39. By axis, the lowest plasmons are: 1.78 eV across c and 6.01 eV (a zero at 0.69 eV is too damped) along c.", "Up to 8 eV, the mean ε₂ of the transitions between bands has local peaks of 4.1 at 2.4 eV and 14 at 4.4 eV. For light polarised across c, the ε₂ of the transitions between bands is already over 1 at 0.3 eV, the lowest energy that is looked at, so no onset is given. But it falls under 1 higher up. Counting only energies below 5 eV, it stays there longest from 1.37 eV, and that stretch ends at 2.20 eV. It stays under 1 from the plasmon up to 2.20 eV, which is a clear window of 0.42 eV.", "At 633 nm, by axis, ε is 2.2 + 0.37i across c and 10 + 3.0i along c. Depending on the polarisation, it reflects 4% across c and 28% along c, a contrast of 24 points.", "Between 0.5 and 5 eV, a small sphere of it in water absorbs with its most prominent peak at 1.57 eV, where its cross-section for each volume is 174 μm² per μm³ and ε is −3.5 + 0.65i for the polarisation that absorbs most. The sphere's plasmon needs ε₁ near −3.5 and a small ε₂.", "From 1.09 eV to 1.75 eV the crystal is hyperbolic: ε₁ is negative for one polarisation and positive for another, and in both larger in size than ε₂. The loss matters least at 1.67 eV, where ε is −1.7 + 0.49i across c and 7.9 + 2.3i along c. Its lower end is set by the positive ε₁, and just beyond it ε is 3.6 + 3.7i along c. Its upper end is set by the negative ε₁, and just beyond it ε is −0.32 + 0.41i across c."]}, "run_times": {"this_property": ["r²SCAN single point with independent-particle optics (8 atoms, 486 k-points, 50 empty bands): 12 min on 4 vCPUs (AMD EPYC)."]}}